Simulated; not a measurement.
{"formula": "Tl3PaV2Te6", "space_group": "C2/m", "property": "relaxed structure and formation energy", "method": {"name": "r²SCAN+rVV10", "program": "dft", "known_error": "On compounds of Pa to Cm in our tests, with or without rVV10, it missed over 50 measured formation enthalpies by 0.07 to 0.08 eV per atom and 147 volumes by 2.2% on average. Its competing phases and elements may have used any of our builds. Put on one zero, their energies agreed within 0.13 meV per atom in nine of ten, but about one magnetic run in fifty ended in another state."}, "notes": ["A learned potential took the relaxation's first steps, and DFT finished it. No distortion of lower symmetry was looked for, except any that an order of spins or orbitals brings, so the crystal may be unstable against one.", "The values with spin–orbit coupling rest on a further run, with no atom moved and the spins started along c. All the others leave it out. With Pa to Cm we haven't tested the coupling's effect on the formation energy against measurement, and it can differ much between functionals and between programs.", "In our tests the cohesive energies of 22 transition metals missed by 0.4 eV per atom on average, and a compound carries its elements' errors in proportion.", "In our tests the cohesive energies of Th to Cm missed by up to 1 eV per atom.", "Without spin–orbit coupling, which lowers free atoms of Tl, Pb, Bi and Po, the cohesive energy is too high.", "A label such as Tl1 counts that element's sites, in the structure's order.", "Our list of phases has no other structure of this formula, so none was compared.", "Few compounds of Pa have been made, so a missing competing phase is likelier than usual.", "A partly filled 5f shell has several states in r²SCAN, and a calculation can end in one that is up to 0.1 eV per atom above the lowest, with another gap and another ranking of the magnetic orders.", "The moments on protactinium are the spins alone, without the orbital moment, which opposes the spin and is usually as large or larger. The real moments on protactinium, and their order, may be quite different, or they may vanish.", "Protactinium has no stable isotope, so this crystal is radioactive.", "With moments on an open 5f shell, the gap in r²SCAN+rVV10 was typically one to two thirds of HSE06's in our tests, both without spin–orbit coupling, which may narrow them.", "r²SCAN+rVV10 can choose the wrong magnetic order, or give one to a crystal that really has none."], "values": {"formation_energy_eV_per_atom": -0.64, "energy_above_hull_meV_per_atom": 0, "cohesive_energy_eV_per_atom": 3.87, "band_gap_eV": 0.57, "gap_is_direct": false, "least_direct_gap_eV": 0.63, "density_g_per_cm3": 7.74, "volume_Å3_per_atom": 30.62, "magnetic_order": "ferromagnetic", "kind_of_order_is_decided_in_this_method": true, "net_moment_μB_per_formula_unit": 6.0, "formation_energy_with_spin_orbit_eV_per_atom": -0.612, "band_gap_with_spin_orbit_eV": 0.5, "dimensions_of_bonding": 3, "is_polar": false, "nearest_neighbours_Å": {"V–Te": 2.86, "Pa–Te": 3.0, "Tl–Te": 3.36}, "neighbours": {"Tl1": "6 Te (2 at 3.36 and 4 at 3.45 Å)", "Tl2": "6 Te (2 at 3.38, 2 at 3.43 and 2 at 3.46 Å)", "Pa": "6 Te (2 at 3.00 and 4 at 3.02 Å) [PaTe₆ octahedron, angles 87 to 93°]", "V": "6 Te (2 at 2.86, 2 at 2.87 and 2 at 2.88 Å) [VTe₆ octahedron, angles 86 to 94°]", "Te1": "2 V at 2.86 Å, 1 Pa at 3.00 Å and 3 Tl (1 at 3.36 and 2 at 3.43 Å)", "Te2": "2 V at 2.87 and 2.88 Å, 1 Pa at 3.02 Å and 3 Tl (1 at 3.38, 1 at 3.45 and 1 at 3.46 Å)"}, "shortest_distances_of_other_pairs_Å": {"Tl–Tl": 3.97}, "lowest_mixture_of_other_formulas": [{"formula": "Tl2PaTe3", "space_group": "C2/m", "share_of_atoms": 0.5, "formation_energy_eV_per_atom": -0.734, "structure_is_from": "Alexandria"}, {"formula": "VTe", "space_group": "P6_3/mmc", "share_of_atoms": 0.25, "formation_energy_eV_per_atom": -0.633}, {"formula": "Tl2Te", "space_group": "C2/c", "share_of_atoms": 0.125, "formation_energy_eV_per_atom": -0.342, "structure_is_from": "the Materials Project"}, {"formula": "VTe2", "space_group": "Pa-3", "share_of_atoms": 0.125, "formation_energy_eV_per_atom": -0.547, "structure_is_by_analogy": true}], "energy_above_that_mixture_meV_per_atom": -4}, "structure": {"cell": {"a": 7.219, "b": 12.467, "c": 8.512, "beta": 106.44}, "sites": [["Tl", "2a", 0, 0, 0], ["Tl", "4g", 0, 0.3407, 0], ["Pa", "2d", 0, 0.5, 0.5], ["V", "4h", 0, 0.1679, 0.5], ["Te", "4i", 0.2155, 0, 0.6983], ["Te", "8j", 0.2427, 0.3254, 0.704]], "relaxed_in": "r²SCAN+rVV10", "before_relaxation": {"source": "a calculated one from the Alexandria database", "space_group": "C2/m", "cell": {"a": 7.236, "b": 12.481, "c": 8.616, "beta": 106.26}, "sites": [["Tl", "2a", 0, 0, 0], ["Tl", "4g", 0, 0.3427, 0], ["Pa", "2d", 0, 0.5, 0.5], ["V", "4h", 0, 0.1681, 0.5], ["Te", "4i", 0.2089, 0, 0.6935], ["Te", "8j", 0.2441, 0.323, 0.7002]]}}, "notes_on_the_results": {"notes": ["The hull is built from a list of measured and predicted phases of these elements, in the same method. Most of those were relaxed by a learned potential and then loosely by DFT, which in a few left the potential's cell as it was. Where a further search of such a phase's structure and magnetic order ended lower and lowers the hull, that result counts.", "Through its 6 Te, each Tl shares edges with 6 Tl, 2 Pa and 4 V, and corners with 2 Pa and 4 V. Through its 6 Te, Pa shares edges with 6 Tl and 6 V, and corners with 6 Tl. Through its 6 Te, V shares edges with 6 Tl, 3 Pa and 3 V, and corners with 6 Tl.", "The formation energy is relative to hcp Tl, tetragonal Pa, bcc V and trigonal Te.", "The band gap is indirect, from a point near k = (0.11, 0.42, −0.1) to the zone-boundary point k = (0, 1, 0). Both edges of the gap belong to the majority spin. The least direct gap within one spin lies at a point near k = (0.05, 0.44, −0.05). Here k is in the reciprocal axes of the conventional cell.", "Spin–orbit coupling changes the gap by at most a third, and on average narrows the direct gaps by under a third of the least one, so the bands are taken not to be inverted by it."]}, "run_times": {"relaxation_and_ground_state": ["The learned potential PET-OMat, first guess at the structure, which DFT may not use (12 atoms): 6 s on 4 vCPUs (AMD EPYC).", "r²SCAN+rVV10 single point, 2 runs (12 atoms): 31 s (48 k-points, light settings) and 39 s (24 k-points, spin-polarised) on 4 vCPUs (Intel Xeon).", "r²SCAN+rVV10 single point, 17 runs (spin-polarised): from 8 s (24 atoms, 24 k-points, light settings) to 47 s (24 atoms, 32 k-points, light settings) on 16 vCPUs, summing to 5.7 min.", "r²SCAN+rVV10 relaxation, 4 runs (spin-polarised): from 9 s (12 atoms, 100 k-points, 2 steps) to 41 s (24 atoms, 50 k-points, 2 steps) on 16 vCPUs, summing to 89 s.", "r²SCAN+rVV10 single point, 3 runs (spin-polarised, light settings): from 17 s (12 atoms, 48 k-points) to 2.5 min (48 atoms, 16 k-points) on 16 vCPUs (Intel Xeon), summing to 3.9 min.", "r²SCAN+rVV10 single point with band energies, 4 runs (12 atoms, spin-polarised): from 10 s (100 k-points, bands at 21 k-points) to 27 s (32 k-points, bands at 16 k-points) on 16 vCPUs, summing to 79 s.", "r²SCAN+rVV10+SOC single point with band energies, 2 runs (12 atoms, 32 k-points): 22 s (with a search for the band edges over many further k-points) and 61 s (bands at 16 k-points) on 16 vCPUs.", "Together these used 3.8 vCPU-hours."]}}